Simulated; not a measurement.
{"formula": "KTlHgF6", "space_group": "P312", "property": "spin–orbit splittings at the band edges", "method": {"name": "r²SCAN with spin–orbit coupling", "program": "dft", "known_error": "In our tests on 11 semiconductors with no atom heavier than tellurium, r²SCAN's split-off energies were typically 5% under the measured ones (in Carrier and Wei, arXiv:cond-mat/0403409), while its gaps are usually too narrow, and its spin splittings have had only one test against measurement (Sakano et al., arXiv:1205.3005)."}, "notes": ["The bands, and so the gap, were made self-consistent with spin–orbit coupling, with no atom moved.", "Coordinates of k are in the reciprocal axes of the conventional cell.", "The remaining notes are on the crystal's structure and ground state.", "The gap of a halide in r²SCAN is typically 25 to 35% too narrow, by our tests.", "With spin–orbit coupling a gap in r²SCAN is usually too narrow, so it needn't be nearer the real one than the gap without."], "structure": {"cell": {"a": 6.047, "c": 5.299}, "sites": [["K", "1a", 0, 0, 0], ["Tl", "1d", "1/3", "2/3", 0.5], ["Hg", "1f", "2/3", "1/3", 0.5], ["F", "6l", 0.0167, 0.3723, 0.7168]], "relaxed_in": "r²SCAN", "starting_structure": "a calculated one from the Alexandria database"}, "values": {"r²SCAN_gap_without_the_coupling_eV": 2.85, "r²SCAN_gap_with_the_coupling_eV": 2.71, "valence_top_at": "near k = (0.33, 0.33, 0.12)", "conduction_bottom_at": "Γ", "valence_spin_splitting_meV": 68, "conduction_spin_splitting_meV": 0, "conduction_spin_splitting_coefficient_α_eV_Å": "under 0.05"}, "ground_state": {"method": "r²SCAN", "program": "dft", "energy_above_hull_meV_per_atom": 54, "magnetic_order": "none"}, "notes_on_the_results": {"notes": ["Without the coupling, neither edge is a threefold level that lies clear of the other bands, so no split-off energy is given.", "Spins at the valence edge: the band's two branches lie 68 meV apart, with their spins along [0 0 1]. The edge is a valley away from the k-points at which time reversal makes them meet, so it has no linear coefficient. Of such points the band comes nearest to the edge at A, 25 meV lower, near which its branches part by 2αk, with α of 0.09 eV Å along [0 0 1] and next to nothing across it.", "Spins at the conduction edge: the band's two branches lie within 1 meV of each other. Near Γ they have no splitting that is linear in k, or one with a coefficient under 0.05 eV Å. The fit gives about 0.006, which is too small to be resolved here."]}, "run_times": {"this_property": ["r²SCAN+SOC single point with band energies (9 atoms, 80 k-points, with a search for the band edges over many further k-points): 28 s on 16 vCPUs (AMD EPYC)."]}}